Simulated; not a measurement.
{"formula": "Rb2Cu2TiS4", "space_group": "P4_2/mcm", "property": "relaxed structure and ground state", "method": {"name": "PBE", "program": "VASP 6.6.1", "in_general": "The crystal is relaxed with density functional theory in VASP, a plane-wave PAW code, using PBE, a GGA functional, with spin. DFT starts from a learned potential's guess (PET-MAD or PET-OMat) where that lies near the starting structure, and from the starting structure too where the guess goes far. A few collinear magnetic orders are tried wherever a moment survives, and the relaxation keeps the starting symmetry unless such an order lowers it. All this is at 0 K, for perfectly ordered crystals, without zero-point energy, spin–orbit coupling, a Hubbard U or long-range dispersion forces. VASP gives the energies, forces and stresses, and our own optimiser moves the atoms and the cell, with the stress corrected for the finite cutoff."}, "values": {"volume_Å3_per_atom": 23.81, "density_g_per_cm3": 3.67, "formation_energy_eV_per_atom": -1.068, "band_gap_eV": 1.65, "least_direct_gap_eV": 1.89, "magnetic_order": "none"}, "structure": {"cell": {"a": 5.647, "c": 13.441}, "sites": [["Rb", "4i", 0.2594, 0.2594, 0], ["Cu", "4e", 0, 0.5, 0.25], ["Ti", "2b", 0, 0, 0.25], ["S", "8o", 0.2375, 0.2375, 0.345]], "relaxed_in": "PBE", "starting_structure": "a measured one from the Crystallography Open Database", "before_relaxation": {"space_group": "P4_2/mcm", "cell": {"a": 5.605, "c": 13.154}, "sites": [["Rb", "4i", 0.2631, 0.2631, 0], ["Cu", "4e", 0, 0.5, 0.25], ["Ti", "2b", 0, 0, 0.25], ["S", "8o", 0.2368, 0.2368, 0.348]]}}, "measured": ["Measured at 153 K: a = 5.605 Å and c = 13.154 Å (Huang and Ibers, Inorganic Chemistry, 2001; COD 4319681). The relaxed volume is 3.7% larger. In the measured cell, the relaxed fractional coordinates put every atom within 0.04 Å of its measured place."], "notes_on_the_results": {"notes": ["Relaxed Rb₂Cu₂TiS₄: space group P4_2/mcm, 18 atoms in the primitive cell, 23.81 Å³ per atom, 3.67 g/cm³", "Neighbours: Rb has 8 S (4 at 3.50 and 4 at 3.53 Å) [RbS₈ cube]. Cu has 4 S at 2.37 Å and 2 Ti at 2.82 Å [CuS₄ tetrahedron, angles 103 to 115°]. Ti has 4 S at 2.29 Å and 4 Cu at 2.82 Å [TiS₄ tetrahedron]. S has 1 Ti at 2.29 Å, 2 Cu at 2.37 Å and 4 Rb (2 at 3.50 and 2 at 3.53 Å). The shortest Rb–Rb distance is 3.84 Å, Rb–Cu 3.91 Å, Rb–Ti 3.95 Å and Cu–Cu 3.99 Å.", "Formation energy: −1.068 eV per atom, from bcc Rb (space group Im-3m), fcc Cu (space group Fm-3m), hcp Ti (space group P6_3/mmc) and orthorhombic S₈ (space group Fddd).", "Magnetism: no moments survive from a start with parallel spins.", "Band gap (PBE): 1.65 eV, indirect, from M to Γ. The least direct gap is 1.89 eV, at X."]}, "run_times": {"this_calculation": ["VASP, PBE single point, 2 runs (18 atoms): 62 s (64 k-points) and 67 s (16 k-points, spin-polarised, light settings) on 32 vCPUs (AMD EPYC).", "The learned potential PET-OMat, finite-difference Hessian to precondition DFT's relaxation (18 atoms): 8 s on 4 vCPUs (Intel Xeon).", "VASP, PBE relaxation (18 atoms, 16 k-points, 4 steps): 2.4 min on 32 vCPUs (AMD EPYC).", "VASP, PBE single point with band energies (18 atoms, 32 k-points, bands at 34 k-points): 2.4 min on 32 vCPUs (AMD EPYC).", "Together these used 3.7 vCPU-hours."]}}